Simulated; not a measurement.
{"formula": "CoTa2O6", "space_group": "P4_2/mnm", "property": "relaxed structure and ground state", "method": {"name": "revPBE+D3", "program": "dft", "in_general": "The crystal is relaxed with density functional theory in a plane-wave PAW code, using revPBE+D3, with spin. That is revPBE, a GGA functional, with the D3(BJ) correction for dispersion forces. DFT starts from a learned potential's guess (PET-MAD or PET-OMat) where that lies near the starting structure, and from the starting structure too where the guess goes far. A few collinear magnetic orders are tried wherever a moment survives, and the relaxation keeps the starting symmetry unless such an order lowers it. All this is at 0 K, for perfectly ordered crystals, without zero-point energy, spin–orbit coupling or a Hubbard U."}, "caution": "Some of these results are doubtful; see the notes after them.", "structure": {"cell": {"a": 4.783, "c": 9.157}, "sites": [["Co", "2a", 0, 0, 0], ["Ta", "4e", 0, 0, 0.3307], ["O", "4f", 0.3104, 0.3104, 0], ["O", "8j", 0.2943, 0.2943, 0.3236]], "relaxed_in": "revPBE+D3", "starting_structure": "a measured one from the Crystallography Open Database", "before_relaxation": {"space_group": "P4_2/mnm", "cell": {"a": 4.736, "c": 9.171}, "sites": [["Co", "2a", 0, 0, 0], ["Ta", "4e", 0, 0, 0.3304], ["O", "4f", 0.3109, 0.3109, 0], ["O", "8j", 0.2967, 0.2967, 0.3255]]}}, "values": {"volume_Å3_per_atom": 11.64, "density_g_per_cm3": 8.19, "formation_energy_eV_per_atom": -2.269, "band_gap_eV": 0.71, "least_direct_gap_eV": 0.71, "magnetic_order": "antiferromagnetic", "net_spin_moment_μB_per_formula_unit": 0.0, "largest_atomic_spin_moment_μB": 2.49}, "measured": ["Measured at an unlisted temperature: a = 4.736 Å and c = 9.171 Å (Reimers et al., Journal of Solid State Chemistry 83, 20, 1989; COD 1530640). The relaxed volume is 1.8% larger. In the measured cell, the relaxed fractional coordinates put every atom within 0.03 Å of its measured place."], "notes_on_the_results": {"notes": ["Relaxed CoTa₂O₆: space group P4_2/mnm, 18 atoms in the primitive cell, 11.64 Å³ per atom, 8.19 g/cm³", "Neighbours: Co has 6 O (2 at 2.10 and 4 at 2.13 Å) [CoO₆ octahedron, angles 81 to 99°]. Ta has 6 O (2 at 1.98, 2 at 1.99 and 2 at 2.01 Å) [TaO₆ octahedron, angles 79 to 96°]. O1 has 2 Ta at 2.01 Å and 1 Co at 2.10 Å. O2 has 2 Ta at 1.98 and 1.99 Å and 1 Co at 2.13 Å. The shortest Co–Ta distance is 3.03 Å and Ta–Ta 3.10 Å.", "Formation energy: −2.269 eV per atom, from ferromagnetic hcp Co (space group P6_3/mmc), bcc Ta (space group Im-3m) and O₂ molecules.", "D3's coefficients for Co aren't steady in this crystal. As its lengths go from 85% to 102%, their change moves D3's energy by 23 meV per atom, by the program s-dftd3. In our tests of HSE06+D3, crystals in which it moved by over 8 meV per atom typically came out 2% larger in volume than in r²SCAN+rVV10, and others 3% smaller. So this cell and its energy may be false.", "Magnetism: antiferromagnetic, with no net moment. Spins are opposed in half of the Co–Co pairs at 4.78 Å and in half at 5.69 Å. The spins form (100) layers 2.4 Å apart, two up and two down. The moments within atomic spheres, whose radii are about 0.4 of each atom's shortest bond and so grow with it, are Co ±2.49, O1 ±0.03, O2 ±0.04 μB.", "This is the lowest state found from six collinear starts. On the structure relaxed from parallel spins, rougher runs with fewer k-points give the states these energies in meV per Co, by the share of Co–Co pairs that are opposed: this order (half at 4.78 Å and half at 5.69 Å), −7.1; parallel, 0; all at 4.78 Å and half at 5.69 Å, +0.4; none at 4.78 Å and half at 5.69 Å, +1.3. With the full k-points, and relaxed only where that promised a gain, this state lies 7.1 meV per Co below parallel spins. This order promised next to none, so its structure is the one to which the parallel start relaxed. The list leaves out further states, from +2.6 up.", "Band gap (revPBE+D3): 0.71 eV, direct. That is in the zone of the magnetic cell, which is twice as large as the crystal's primitive cell and folds its bands."], "on_the_method": {"caveats": ["D3's coefficients for Co aren't steady in this crystal. As its lengths go from 85% to 102%, their change moves D3's energy by 23 meV per atom, by the program s-dftd3. In our tests of HSE06+D3, crystals in which it moved by over 8 meV per atom typically came out 2% larger in volume than in r²SCAN+rVV10, and others 3% smaller. So this cell and its energy may be false.", "D3's coefficients change steeply with this crystal's size, which may have given it a false cell, energy, modulus or magnetic order."]}}, "run_times": {"this_calculation": ["revPBE+D3 single point, 9 runs: from 4 s (18 atoms, 64 k-points, light settings) to 29 s (36 atoms, 32 k-points, spin-polarised, light settings) on 4 vCPUs (AMD EPYC), summing to 2.3 min.", "revPBE+D3 single point, 2 runs (36 atoms, 96 k-points, spin-polarised): 13 to 24 s each on 16 vCPUs (AMD EPYC).", "revPBE+D3 relaxation (18 atoms, 100 k-points, spin-polarised, 8 steps): 13 s on 16 vCPUs (AMD EPYC).", "revPBE+D3 single point with band energies, 2 runs (36 atoms, 96 k-points, spin-polarised): 35 s (bands at 11 k-points) and 58 s (bands at 62 k-points) on 16 vCPUs (AMD EPYC).", "s-dftd3, D3 dispersion energies at several volumes (18 atoms): 1 s on 4 vCPUs (AMD EPYC).", "Together these used 48 vCPU-minutes."]}}